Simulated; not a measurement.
{"formula": "Ga3Ge", "space_group": "I4/mmm", "property": "orbital make-up of the electronic states", "method": {"name": "r²SCAN, with Löwdin's projections of the states", "program": "our DFT code", "known_error": "In our tests on 61 crystals, our DFT code and VASP agreed within 0.05 eV on a centre and 1 point on a share nine times in ten, but another choice of orbitals often changes a share by 10 to 60% of itself, and typically moves a centre by 0.1 eV, or by 0.3 for an early metal's d and 0.7 for a metal's p."}, "notes": ["Our DFT code projects the states on free atoms' orbitals, made orthogonal by Löwdin's method, and our own script averages over energy, so counts and shares are approximate.", "A shell's centre is the mean energy of the middle 80% of its filled states, over all its element's atoms, and its marks are the means around their 10% and 90% points. Its count includes its share of the bonds, so a formally empty shell has one too.", "Energies are from the Fermi level, and states are counted down to −17 eV. A shell may have gaps between its marks, so its centre is a mean and needn't be a level. Weight in a distant band can pull a mark far out, and the centre too.", "Densities of states are of both spins, and are converged to about 5%, except beside narrow peaks and in dips. Those at the Fermi level are averaged over about 0.1 eV, so beside a steep edge they take in its tail.", "The rest of the states lies in shells that aren't named, such as most elements' outer s, or in no orbital, as between the atoms."], "structure": {"cell": {"a": 3.876, "c": 9.743}, "sites": [["Ga", "2a", 0, 0, 0], ["Ga", "4d", 0, 0.5, 0.25], ["Ge", "2b", 0, 0, 0.5]], "relaxed_in": "r²SCAN", "starting_structure": "a calculated one from the Alexandria database"}, "values": {"filled_shells": {"Ga 4s": {"electrons_per_atom": 1.3, "centre_eV": -5.27, "lower_mark_eV": -10.0, "upper_mark_eV": -1.1}, "Ga 4p": {"electrons_per_atom": 1.8, "centre_eV": -4.57, "lower_mark_eV": -10.2, "upper_mark_eV": -0.8}, "Ge 4s": {"electrons_per_atom": 1.5, "centre_eV": -7.56, "lower_mark_eV": -11.3, "upper_mark_eV": -2.2}, "Ge 4p": {"electrons_per_atom": 2.4, "centre_eV": -3.69, "lower_mark_eV": -8.5, "upper_mark_eV": -0.7}}, "states_at_the_fermi_level_per_eV_per_atom": 0.37, "mean_states_per_eV_per_atom_in_ranges_from_the_fermi_level": {"−1.5 to 0 eV": 0.39, "−0.3 to 0 eV": 0.38, "0 to 0.3 eV": 0.37, "0 to 1.5 eV": 0.4}, "shares_at_the_fermi_level_percent": {"Ga 4p": 45, "Ge 4p": 25, "Ga 4s": 24, "Ge 4s": 3, "the rest": 3}, "states_at_the_fermi_level_per_eV_per_atom_of_its_element": {"Ga 4s": 0.12, "Ga 4p": 0.22, "Ge 4s": 0.052, "Ge 4p": 0.38}}, "ground_state": {"method": "r²SCAN", "program": "our DFT code", "energy_above_hull_meV_per_atom": 237, "magnetic_order": "none"}, "notes_on_the_results": {"notes": ["Within 1.5 eV of the Fermi level the density of states, per eV and atom and averaged over about 0.1 eV, is highest (0.44) at the upper end of that range. Within 1.5 eV of the Fermi level it is lowest (0.35) at −0.65 eV."]}, "run_times": {"this_property": ["Our DFT code, r²SCAN single point with density of states (4 atoms, 10×10×10 k-mesh, 18×18×18 k-mesh for the density of states): 40 s on 4 vCPUs (Intel Xeon)."]}}